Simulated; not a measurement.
{"reaction": "TeHI → TeH + I", "what": "Loss of I from hydridoiodotellurium as a radical, in the gas", "about": "Each species is calculated as one uncharged molecule in vacuum, in its lowest form found, whatever its form in a real solid, liquid or vapour. Molecules are chosen to fill series, and some have never been made.", "series": ["Loss of I from MHI as a radical, in the gas", "Loss of X from TeHX as a radical, in the gas", "Loss of I from TeIZ as a radical, in the gas"], "method": {"program": "The DFT code, in Gaussian basis sets, with all electrons and scalar relativity (X2C).", "structures": "Shapes, conformers and spins were searched with the learned potential OrbMol-v2. The lowest few of each spin were then relaxed in PBE0-D3(BJ), which also gave the harmonic vibrations. That used x2c-TZVPPall on C and H, and the energies' basis on other atoms.", "energies": "Single points on those structures, each with a search for lower electronic states, in x2c-TZVPPall (quadruple zeta from K on) with added diffuse functions, and with no counterpoise correction. Open shells are unrestricted, and so is a singlet where that lowers it. Each species has the spin that is lowest in ωB97M-V, which is the main method. ωB97M(2) is a double hybrid.", "CCSD(T)": "On restricted Hartree–Fock orbitals, in x2c-TZVPPall, plus MP2's change on going to x2c-QZVPPall with added diffuse functions. Hf to Hg instead have cc-pwCVTZ-PP and cc-pwCVQZ-PP, with core potentials. The valence is correlated, with any shells just under it, and the rest is frozen. It isn't extrapolated to a complete basis.", "thermal_terms": "An ideal gas at 1 bar, of rigid rotors with PBE0-D3(BJ)'s unscaled harmonic vibrations. The entropy of modes under about 100 cm⁻¹ is damped by Grimme's formula. Only one conformer counts, so entropies and free energies of floppy molecules are rough. All the methods share these terms, and the spin–orbit shift.", "charges_and_bond_orders": "Intrinsic charges and spin populations come from the DFT code's own form of intrinsic atomic orbitals, and bond orders are Wiberg–Mayer indices in similar orbitals.", "spin_orbit_coupling": "Its shift is that of self-consistent two-component PBE0, in a triple-zeta basis with spin–orbit core potentials on heavy atoms. A light degenerate radical has its first-order lowering instead, and a free F, Cl or Br atom has its hydride's shift plus that lowering (an atom's from the DFT code's built-in PBE atom)."}, "check_against_measurements": "On 36 measured main-group bond enthalpies (nearly all to H, halogens or alkyls, and none of them to Ga or In), ωB97M-V is off by a mean of 10 kJ/mol (3.1%), and passes the marks that were set beforehand. Its changes between like molecules are 18% off, and 40 of the 40 clear ones have the right sign. The other methods' mean errors are PBE0-D3(BJ) 4.7% on 39, r²SCAN-D4 5.4% on 39, ωB97M(2) 3.3%, CCSD(T) 3.3% on 38. Cases that the two ωB97M functionals were probably fitted to don't count for those.", "check_of_the_search": "Of 139 random reactions that were searched again, with 2.5 times the effort and other random starts, 0 of 263 species and 2 of 32 saddles came out over 4 kJ/mol lower. The largest fall in a barrier was 41 kJ/mol (13%). The reaction enthalpies moved by a mean of 0.1 kJ/mol (0.04%). That leaves out 1 whose repeat hadn't ended.", "doubts": ["TeH has a degenerate ground state, whose spin–orbit lowering (about 22 kJ/mol to first order) is treated only roughly, and may be missed in part or wholly. Every method shares that error."], "products_less_reactants": {"enthalpy_at_298_K_kJ_per_mol": {"ωB97M-V": 142.4, "PBE0-D3(BJ)": 162.3, "r²SCAN-D4": 155.5, "ωB97M(2)": 157.0, "CCSD(T)": 153.1}, "agreement": "The 5 values agree on its sign. They span 20 kJ/mol, or 14% of ωB97M-V's.", "its_parts_kJ_per_mol": {"ωB97M-V electronic energy": 198.0, "spin–orbit shift": -53.9, "PBE0-D3(BJ) zero-point energy": -4.8, "heating to 298 K": 3.1}, "PBE0-D3(BJ)_entropy_at_298_K_J_per_mol_K": 102, "ωB97M-V_Gibbs_energy_at_1_bar_kJ_per_mol": {"298 K": 112, "500 K": 91, "700 K": 71}, "D3(BJ)_dispersion's_part_of_PBE0's_value_kJ_per_mol": 5.6}, "the_broken_bond_in_PBE0-D3(BJ)": {"ligand": "I", "distances_Å": {"Te–I": 2.687}, "bond_order": 0.99, "relaxed_force_constant_N_per_m": 173, "ligand's_intrinsic_charge_e": -0.12, "ligand's_Bader_charge_e": -0.2, "electronic_energy_to_part_the_unrelaxed_fragments_kJ_per_mol": 217, "their_relaxation_afterwards_kJ_per_mol": {"the rest": 0, "the ligand": 0}}, "ceilings_on_the_rate": {"method": "A rough ceiling, as no path was searched: the equilibrium constant, times the rate at which the two products would rejoin if every collision of hard spheres 5 Å across did so, and at most kT/h. A barrier to rejoining, a change of spin or the need to line up makes the real rate lower, perhaps by powers of ten. It's the forward rate alone, in the high-pressure limit, so a small molecule at a reactor's pressure can be far slower, and a surface far faster. The rates aren't checked against measurements, and an error of 10 kJ/mol changes one 8-fold at 300 °C. The methods share their entropies, whose error can be tenfold too, and isn't in the spread.", "200 °C": {"log10_of_the_rate_per_s": {"ωB97M-V": -0.7, "PBE0-D3(BJ)": -2.9, "r²SCAN-D4": -2.2, "ωB97M(2)": -2.3, "CCSD(T)": -1.9}, "spread_across_methods_in_powers_of_ten": 2.2, "in_ωB97M-V": {"set_by": "the products' parting", "ΔH_kJ_per_mol": 143, "log10_of_the_prefactor_of_exp(−ΔH/RT)_per_s": 15.1}}, "300 °C": {"log10_of_the_rate_per_s": {"ωB97M-V": 2.0, "PBE0-D3(BJ)": 0.2, "r²SCAN-D4": 0.8, "ωB97M(2)": 0.7, "CCSD(T)": 1.0}, "spread_across_methods_in_powers_of_ten": 1.8, "in_ωB97M-V": {"set_by": "the products' parting", "ΔH_kJ_per_mol": 143, "log10_of_the_prefactor_of_exp(−ΔH/RT)_per_s": 15.1}}, "400 °C": {"log10_of_the_rate_per_s": {"ωB97M-V": 3.9, "PBE0-D3(BJ)": 2.4, "r²SCAN-D4": 2.9, "ωB97M(2)": 2.8, "CCSD(T)": 3.1}, "spread_across_methods_in_powers_of_ten": 1.5, "in_ωB97M-V": {"set_by": "the products' parting", "ΔH_kJ_per_mol": 143, "log10_of_the_prefactor_of_exp(−ΔH/RT)_per_s": 15.0}}}, "species": [{"species": "TeHI", "name": "hydridoiodotellurium", "formula": "HITe", "spin": "singlet", "starts_relaxed": {"by the learned potential": 8, "by DFT, until clearly higher": 3}, "in_PBE0-D3(BJ)": {"bonds_to_the_centre": [{"ligand": "H", "count": 1, "distances_Å": {"Te–H": 1.66}, "bond_order": 0.98, "relaxed_force_constant_N_per_m": 270, "ligand's_intrinsic_charge_e": 0.0}, {"ligand": "I", "count": 1, "distances_Å": {"Te–I": 2.687}, "bond_order": 0.99, "relaxed_force_constant_N_per_m": 173, "ligand's_intrinsic_charge_e": -0.12}], "angles_degrees": {"H–Te–I": [94]}, "centre's_charge_e": {"intrinsic": 0.12, "Bader": 0.4}, "dipole_moment_D": 1.04, "highest_filled_level_eV": -6.46, "orbital_gap_eV": 3.64, "zero_point_energy_kJ_per_mol": 17.7, "entropy_at_298_K_J_per_mol_K": 292, "strongest_harmonic_infrared_bands_[cm⁻¹,km/mol]": [[215, 3], [606, 8], [2143, 25]], "atoms_Å": "Te 0.000 0.000 0.000; H -0.343 -0.376 1.580; I 2.218 -1.514 -0.061"}}, {"species": "TeH", "name": "tellurium monohydride", "formula": "HTe", "spin": "doublet", "⟨S²⟩_in_ωB97M-V": 0.753, "starts_relaxed": {"by the learned potential": 8, "by DFT, until clearly higher": 1}, "in_PBE0-D3(BJ)": {"bonds_to_the_centre": [{"ligand": "H", "count": 1, "distances_Å": {"Te–H": 1.659}, "bond_order": 1.0, "relaxed_force_constant_N_per_m": 273, "ligand's_intrinsic_charge_e": 0.0}], "centre's_charge_e": {"intrinsic": 0.0, "Bader": 0.21}, "centre's_intrinsic_spin_population": 1.03, "dipole_moment_D": 0.15, "highest_filled_level_eV": -6.45, "orbital_gap_eV": 2.22, "zero_point_energy_kJ_per_mol": 12.9, "entropy_at_298_K_J_per_mol_K": 213, "strongest_harmonic_infrared_bands_[cm⁻¹,km/mol]": [[2153, 36]], "atoms_Å": "Te 0.000 0.000 0.000; H -0.089 0.366 1.616"}}, {"species": "I", "name": "iodine atom", "formula": "I", "smiles": "[I]", "spin": "doublet", "⟨S²⟩_in_ωB97M-V": 0.753}], "run_times": ["search over shapes, conformers and spins, with the learned potential OrbMol-v2, 2 runs (2 to 3 atoms): 10 to 13 s each on 4 vCPUs (AMD EPYC).", "PBE0-D3(BJ) relaxations and vibrations, in the DFT code, 3 runs (1 to 3 atoms): 6 to 96 s each on 4 vCPUs (AMD EPYC).", "single points in four functionals, with PBE0's charges and bond orders, in the DFT code, 3 runs (1 to 3 atoms): 7 to 54 s each on 4 vCPUs (AMD EPYC).", "PBE0 single points without and with spin–orbit coupling, in the DFT code, 3 runs (1 to 3 atoms): 4 to 10 s each on 4 vCPUs (AMD EPYC).", "CCSD(T) in a triple-zeta basis, and MP2 in a quadruple-zeta one, in the DFT code (3 atoms): 14 s on 8 vCPUs (AMD EPYC).", "CCSD(T) in a triple-zeta basis, and MP2 in a quadruple-zeta one, in the DFT code, 2 runs (1 to 2 atoms): 5 s each on 4 vCPUs (AMD EPYC).", "PBE0-D3(BJ) single points of the two unrelaxed fragments, in the DFT code (2 atoms): 8 s on 4 vCPUs (AMD EPYC)."]}